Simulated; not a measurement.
{"series": "A molecule breaks one of a surface atom's bonds (the etchant: H₂O; the proton's relay: none; the surface: α-cristobalite SiO₂(101) with 4.9 single silanols per nm²; the site: 1; the atom's end groups at first: F; the reacting element: Ti; the kind of bond: one to the solid; the earlier steps' gas: HF)", "what_changes": "the number of earlier steps on that atom", "about": "These values are gathered from the members' own records, and the series may have further members that aren't given here. A pair of members is compared in the methods that have both. The methods disagree on it if two put it in opposite orders, each by more than any stated margin, and it's otherwise too close to tell if one is within that margin. Signs are counted likewise. A percentage is null where the mean size is within the margin. Agreement between methods doesn't show that they're right.", "quantities": [{"quantity": "the barrier from the lowest earlier minimum on the surface to the saddle, in eV", "methods_and_checks": ["Plane-wave PAW DFT on slabs in VASP 6.6.1, with no zero-point terms. A learned potential proposed the structures, r²SCAN+rVV10 converged them, and any other method is a single point on those. Where 17 saddles from the same search were set against experiments, mostly for small molecules on silicon and metals, r²SCAN+rVV10's energy from the gas was off by 0.38 eV on average (70% of their mean size), and too low in 16. Against seven measured activation energies of eliminations from silanes, halodisilanes and germanes in the gas, r²SCAN+rVV10 with zero-point terms was off by 0.18 eV on average (8%), and missed our mark on the changes between like reactions (0.28 eV off, or about 100% of their mean size). On those molecules ωB97M-V (7%) and CCSD(T) (5%) met our marks. The highest step of one atom's removal didn't predict the measured activation energies of eight whole etches of Si and SiO₂, and missed our mark. Three of those, all by halogens or their atoms, had a stage for which no path to a stable product was found, and the other five were off by 0.8 eV on average (about 80%). These checks, and any counts of repeated searches, are from calculations in our DFT code, another code. The quickest 26 of 28 steps that were searched afresh in both codes had the same sort of outcome, though in one a search found only a part of the path. Their r²SCAN+rVV10 barriers and other energies differed by a mean 0.018 eV (under 2%), and by at most 0.05 eV but for two reaction energies (0.13 and 0.28 eV), whose searches probably found different products. The other 2 weren't compared. RPBE has no dispersion term, so can put a state that dispersion binds, as it does a large adsorbed molecule, far too high. The methods' agreement is therefore also counted without it. A value “on a cluster” is a hybrid's on the slab, corrected to the named method on a cluster that is cut from it, and so isn't independent of that hybrid's."], "members": [{"member": "0, (*O)₃TiF, bond to *O (a back bond)", "note": "The bond may stay as a dative one, so this is an addition across it.", "r²SCAN+rVV10": 0.7, "CCSD(T) on a cluster": 0.82, "HSE06-D3(BJ)": 0.7, "rev-vdW-DF2": 0.67, "RPBE": 0.58, "ωB97M-V on a cluster": 0.79}, {"member": "1, (*O)₂TiF₂, bond to *O (a back bond)", "r²SCAN+rVV10": 0.94, "HSE06-D3(BJ)": 0.93, "rev-vdW-DF2": 0.91, "RPBE": 0.92, "ωB97M-V on a cluster": 0.98}, {"member": "2, (*O)TiF₃, bond to *O (a back bond)", "note": "Its own record lists a doubt. It counts from an adsorbed form off the path, and 0.49 eV of it in r²SCAN+rVV10 is only the rise from there to the path's start. Its path starts after some of the surface's atoms have changed their bonds, whose barrier wasn't calculated.", "r²SCAN+rVV10": 1.12, "HSE06-D3(BJ)": 1.17, "rev-vdW-DF2": 1.12, "RPBE": 1.27}], "agreement": {"margin": 0.03, "all methods but CCSD(T) on a cluster and RPBE and ωB97M-V on a cluster": {"on_each_member's_sign": {"agree": 3, "disagree": 0}, "on_each_pair's_order": {"agree": 3, "disagree": 0}}, "all methods": {"on_each_member's_sign": {"agree": 3, "disagree": 0}, "on_each_pair's_order": {"agree": 3, "disagree": 0}}, "HSE06-D3(BJ) against r²SCAN+rVV10": {"on_each_member's_sign": {"agree": 3, "disagree": 0}, "on_each_pair's_order": {"agree": 3, "disagree": 0}, "mean_difference": 0.0133, "mean_absolute_difference_as_percent_of_the_mean_size": 2.2, "mean_absolute_difference_in_changes_between_members_as_percent_of_their_mean_size": 14.3}, "rev-vdW-DF2 against r²SCAN+rVV10": {"on_each_member's_sign": {"agree": 3, "disagree": 0}, "on_each_pair's_order": {"agree": 3, "disagree": 0}, "mean_difference": -0.02, "mean_absolute_difference_as_percent_of_the_mean_size": 2.2, "mean_absolute_difference_in_changes_between_members_as_percent_of_their_mean_size": 7.1}, "RPBE against r²SCAN+rVV10": {"on_each_member's_sign": {"agree": 3, "disagree": 0}, "on_each_pair's_order": {"agree": 3, "disagree": 0}, "mean_difference": 0.00333, "mean_absolute_difference_as_percent_of_the_mean_size": 10.5, "mean_absolute_difference_in_changes_between_members_as_percent_of_their_mean_size": 64.3}, "ωB97M-V on a cluster against r²SCAN+rVV10": {"on_each_member's_sign": {"agree": 2, "disagree": 0}, "on_each_pair's_order": {"agree": 1, "disagree": 0}, "mean_difference": 0.065, "mean_absolute_difference_as_percent_of_the_mean_size": 7.9, "mean_absolute_difference_in_changes_between_members_as_percent_of_their_mean_size": 20.8}}}, {"quantity": "the largest rise on the whole way from the reactants to the products, any desorption included, in eV", "methods_and_checks": ["Plane-wave PAW DFT on slabs in VASP 6.6.1, with no zero-point terms. A learned potential proposed the structures, r²SCAN+rVV10 converged them, and any other method is a single point on those. Where 17 saddles from the same search were set against experiments, mostly for small molecules on silicon and metals, r²SCAN+rVV10's energy from the gas was off by 0.38 eV on average (70% of their mean size), and too low in 16. Against seven measured activation energies of eliminations from silanes, halodisilanes and germanes in the gas, r²SCAN+rVV10 with zero-point terms was off by 0.18 eV on average (8%), and missed our mark on the changes between like reactions (0.28 eV off, or about 100% of their mean size). On those molecules ωB97M-V (7%) and CCSD(T) (5%) met our marks. The highest step of one atom's removal didn't predict the measured activation energies of eight whole etches of Si and SiO₂, and missed our mark. Three of those, all by halogens or their atoms, had a stage for which no path to a stable product was found, and the other five were off by 0.8 eV on average (about 80%). These checks, and any counts of repeated searches, are from calculations in our DFT code, another code. The quickest 26 of 28 steps that were searched afresh in both codes had the same sort of outcome, though in one a search found only a part of the path. Their r²SCAN+rVV10 barriers and other energies differed by a mean 0.018 eV (under 2%), and by at most 0.05 eV but for two reaction energies (0.13 and 0.28 eV), whose searches probably found different products. The other 2 weren't compared. RPBE has no dispersion term, so can put a state that dispersion binds, as it does a large adsorbed molecule, far too high. The methods' agreement is therefore also counted without it. A value “on a cluster” is a hybrid's on the slab, corrected to the named method on a cluster that is cut from it, and so isn't independent of that hybrid's."], "members": [{"member": "0, (*O)₃TiF, bond to *O (a back bond)", "note": "The bond may stay as a dative one, so this is an addition across it.", "r²SCAN+rVV10": 0.7, "CCSD(T) on a cluster": 0.82, "HSE06-D3(BJ)": 0.7, "rev-vdW-DF2": 0.67, "RPBE": 0.58, "ωB97M-V on a cluster": 0.79}, {"member": "1, (*O)₂TiF₂, bond to *O (a back bond)", "r²SCAN+rVV10": 0.94, "HSE06-D3(BJ)": 0.93, "rev-vdW-DF2": 0.91, "RPBE": 0.92, "ωB97M-V on a cluster": 0.98}, {"member": "2, (*O)TiF₃, bond to *O (a back bond)", "note": "Its own record lists a doubt. Its path starts after some of the surface's atoms have changed their bonds, whose barrier wasn't calculated.", "r²SCAN+rVV10": 1.7, "HSE06-D3(BJ)": 1.56, "rev-vdW-DF2": 1.42, "RPBE": 1.27}], "agreement": {"margin": 0.03, "all methods but CCSD(T) on a cluster and RPBE and ωB97M-V on a cluster": {"on_each_member's_sign": {"agree": 3, "disagree": 0}, "on_each_pair's_order": {"agree": 3, "disagree": 0}}, "all methods": {"on_each_member's_sign": {"agree": 3, "disagree": 0}, "on_each_pair's_order": {"agree": 3, "disagree": 0}}, "HSE06-D3(BJ) against r²SCAN+rVV10": {"on_each_member's_sign": {"agree": 3, "disagree": 0}, "on_each_pair's_order": {"agree": 3, "disagree": 0}, "mean_difference": -0.05, "mean_absolute_difference_as_percent_of_the_mean_size": 4.5, "mean_absolute_difference_in_changes_between_members_as_percent_of_their_mean_size": 14.0}, "rev-vdW-DF2 against r²SCAN+rVV10": {"on_each_member's_sign": {"agree": 3, "disagree": 0}, "on_each_pair's_order": {"agree": 3, "disagree": 0}, "mean_difference": -0.113, "mean_absolute_difference_as_percent_of_the_mean_size": 10.2, "mean_absolute_difference_in_changes_between_members_as_percent_of_their_mean_size": 25.0}, "RPBE against r²SCAN+rVV10": {"on_each_member's_sign": {"agree": 3, "disagree": 0}, "on_each_pair's_order": {"agree": 3, "disagree": 0}, "mean_difference": -0.19, "mean_absolute_difference_as_percent_of_the_mean_size": 17.1, "mean_absolute_difference_in_changes_between_members_as_percent_of_their_mean_size": 41.0}, "ωB97M-V on a cluster against r²SCAN+rVV10": {"on_each_member's_sign": {"agree": 2, "disagree": 0}, "on_each_pair's_order": {"agree": 1, "disagree": 0}, "mean_difference": 0.065, "mean_absolute_difference_as_percent_of_the_mean_size": 7.9, "mean_absolute_difference_in_changes_between_members_as_percent_of_their_mean_size": 20.8}}}, {"quantity": "the saddle's energy from the gas, in eV", "methods_and_checks": ["Plane-wave PAW DFT on slabs in VASP 6.6.1, with no zero-point terms. A learned potential proposed the structures, r²SCAN+rVV10 converged them, and any other method is a single point on those. Where 17 saddles from the same search were set against experiments, mostly for small molecules on silicon and metals, r²SCAN+rVV10's energy from the gas was off by 0.38 eV on average (70% of their mean size), and too low in 16. Against seven measured activation energies of eliminations from silanes, halodisilanes and germanes in the gas, r²SCAN+rVV10 with zero-point terms was off by 0.18 eV on average (8%), and missed our mark on the changes between like reactions (0.28 eV off, or about 100% of their mean size). On those molecules ωB97M-V (7%) and CCSD(T) (5%) met our marks. The highest step of one atom's removal didn't predict the measured activation energies of eight whole etches of Si and SiO₂, and missed our mark. Three of those, all by halogens or their atoms, had a stage for which no path to a stable product was found, and the other five were off by 0.8 eV on average (about 80%). These checks, and any counts of repeated searches, are from calculations in our DFT code, another code. The quickest 26 of 28 steps that were searched afresh in both codes had the same sort of outcome, though in one a search found only a part of the path. Their r²SCAN+rVV10 barriers and other energies differed by a mean 0.018 eV (under 2%), and by at most 0.05 eV but for two reaction energies (0.13 and 0.28 eV), whose searches probably found different products. The other 2 weren't compared. RPBE has no dispersion term, so can put a state that dispersion binds, as it does a large adsorbed molecule, far too high. The methods' agreement is therefore also counted without it. A value “on a cluster” is a hybrid's on the slab, corrected to the named method on a cluster that is cut from it, and so isn't independent of that hybrid's."], "members": [{"member": "0, (*O)₃TiF, bond to *O (a back bond)", "note": "The bond may stay as a dative one, so this is an addition across it.", "r²SCAN+rVV10": -0.04, "CCSD(T) on a cluster": 0.16, "HSE06-D3(BJ)": 0.12, "rev-vdW-DF2": 0.07, "RPBE": 0.56, "ωB97M-V on a cluster": 0.15}, {"member": "1, (*O)₂TiF₂, bond to *O (a back bond)", "r²SCAN+rVV10": 0.16, "HSE06-D3(BJ)": 0.32, "rev-vdW-DF2": 0.29, "RPBE": 0.82, "ωB97M-V on a cluster": 0.3}, {"member": "2, (*O)TiF₃, bond to *O (a back bond)", "note": "Its own record lists a doubt. Its path starts after some of the surface's atoms have changed their bonds, whose barrier wasn't calculated.", "r²SCAN+rVV10": 0.25, "HSE06-D3(BJ)": 0.38, "rev-vdW-DF2": 0.32, "RPBE": 0.93, "ωB97M-V on a cluster": 0.47}], "agreement": {"margin": 0.03, "all methods but CCSD(T) on a cluster and RPBE and ωB97M-V on a cluster": {"on_each_member's_sign": {"agree": 2, "disagree": 1}, "on_each_pair's_order": {"agree": 2, "disagree": 0, "too_close_to_tell": 1}}, "all methods": {"on_each_member's_sign": {"agree": 2, "disagree": 1}, "on_each_pair's_order": {"agree": 2, "disagree": 0, "too_close_to_tell": 1}}, "HSE06-D3(BJ) against r²SCAN+rVV10": {"on_each_member's_sign": {"agree": 2, "disagree": 1}, "on_each_pair's_order": {"agree": 3, "disagree": 0}, "mean_difference": 0.15, "mean_absolute_difference_as_percent_of_the_mean_size": 100.0, "mean_absolute_difference_in_changes_between_members_as_percent_of_their_mean_size": 10.3}, "rev-vdW-DF2 against r²SCAN+rVV10": {"on_each_member's_sign": {"agree": 2, "disagree": 1}, "on_each_pair's_order": {"agree": 2, "disagree": 0, "too_close_to_tell": 1}, "mean_difference": 0.103, "mean_absolute_difference_as_percent_of_the_mean_size": 68.9, "mean_absolute_difference_in_changes_between_members_as_percent_of_their_mean_size": 20.7}, "RPBE against r²SCAN+rVV10": {"on_each_member's_sign": {"agree": 2, "disagree": 1}, "on_each_pair's_order": {"agree": 3, "disagree": 0}, "mean_difference": 0.647, "mean_absolute_difference_as_percent_of_the_mean_size": 431.1, "mean_absolute_difference_in_changes_between_members_as_percent_of_their_mean_size": 27.6}, "ωB97M-V on a cluster against r²SCAN+rVV10": {"on_each_member's_sign": {"agree": 2, "disagree": 1}, "on_each_pair's_order": {"agree": 3, "disagree": 0}, "mean_difference": 0.183, "mean_absolute_difference_as_percent_of_the_mean_size": 122.2, "mean_absolute_difference_in_changes_between_members_as_percent_of_their_mean_size": 27.6}}}, {"quantity": "the adsorption energy, in eV", "methods_and_checks": ["Plane-wave PAW DFT on slabs in VASP 6.6.1, with no zero-point terms. A learned potential proposed the structures, r²SCAN+rVV10 converged them, and any other method is a single point on those. Where 17 saddles from the same search were set against experiments, mostly for small molecules on silicon and metals, r²SCAN+rVV10's energy from the gas was off by 0.38 eV on average (70% of their mean size), and too low in 16. Against seven measured activation energies of eliminations from silanes, halodisilanes and germanes in the gas, r²SCAN+rVV10 with zero-point terms was off by 0.18 eV on average (8%), and missed our mark on the changes between like reactions (0.28 eV off, or about 100% of their mean size). On those molecules ωB97M-V (7%) and CCSD(T) (5%) met our marks. The highest step of one atom's removal didn't predict the measured activation energies of eight whole etches of Si and SiO₂, and missed our mark. Three of those, all by halogens or their atoms, had a stage for which no path to a stable product was found, and the other five were off by 0.8 eV on average (about 80%). These checks, and any counts of repeated searches, are from calculations in our DFT code, another code. The quickest 26 of 28 steps that were searched afresh in both codes had the same sort of outcome, though in one a search found only a part of the path. Their r²SCAN+rVV10 barriers and other energies differed by a mean 0.018 eV (under 2%), and by at most 0.05 eV but for two reaction energies (0.13 and 0.28 eV), whose searches probably found different products. The other 2 weren't compared. RPBE has no dispersion term, so can put a state that dispersion binds, as it does a large adsorbed molecule, far too high. The methods' agreement is therefore also counted without it. A value “on a cluster” is a hybrid's on the slab, corrected to the named method on a cluster that is cut from it, and so isn't independent of that hybrid's."], "members": [{"member": "0, (*O)₃TiF, bond to *O (a back bond)", "note": "The bond may stay as a dative one, so this is an addition across it.", "r²SCAN+rVV10": -0.74, "CCSD(T) on a cluster": -0.66, "HSE06-D3(BJ)": -0.58, "rev-vdW-DF2": -0.59, "RPBE": -0.02, "ωB97M-V on a cluster": -0.64}, {"member": "1, (*O)₂TiF₂, bond to *O (a back bond)", "r²SCAN+rVV10": -0.78, "HSE06-D3(BJ)": -0.62, "rev-vdW-DF2": -0.62, "RPBE": -0.1, "ωB97M-V on a cluster": -0.68}, {"member": "2, (*O)TiF₃, bond to *O (a back bond)", "note": "Its own record lists a doubt. Its path starts after some of the surface's atoms have changed their bonds, whose barrier wasn't calculated.", "r²SCAN+rVV10": -0.87, "HSE06-D3(BJ)": -0.79, "rev-vdW-DF2": -0.8, "RPBE": -0.34}], "agreement": {"margin": 0.03, "all methods but CCSD(T) on a cluster and RPBE and ωB97M-V on a cluster": {"on_each_member's_sign": {"agree": 3, "disagree": 0}, "on_each_pair's_order": {"agree": 2, "disagree": 0, "too_close_to_tell": 1}}, "all methods": {"on_each_member's_sign": {"agree": 2, "disagree": 0, "too_close_to_tell": 1}, "on_each_pair's_order": {"agree": 2, "disagree": 0, "too_close_to_tell": 1}}, "HSE06-D3(BJ) against r²SCAN+rVV10": {"on_each_member's_sign": {"agree": 3, "disagree": 0}, "on_each_pair's_order": {"agree": 3, "disagree": 0}, "mean_difference": 0.133, "mean_absolute_difference_as_percent_of_the_mean_size": 16.7, "mean_absolute_difference_in_changes_between_members_as_percent_of_their_mean_size": 61.5}, "rev-vdW-DF2 against r²SCAN+rVV10": {"on_each_member's_sign": {"agree": 3, "disagree": 0}, "on_each_pair's_order": {"agree": 2, "disagree": 0, "too_close_to_tell": 1}, "mean_difference": 0.127, "mean_absolute_difference_as_percent_of_the_mean_size": 15.9, "mean_absolute_difference_in_changes_between_members_as_percent_of_their_mean_size": 69.2}, "RPBE against r²SCAN+rVV10": {"on_each_member's_sign": {"agree": 2, "disagree": 0, "too_close_to_tell": 1}, "on_each_pair's_order": {"agree": 3, "disagree": 0}, "mean_difference": 0.643, "mean_absolute_difference_as_percent_of_the_mean_size": 80.8, "mean_absolute_difference_in_changes_between_members_as_percent_of_their_mean_size": 146.2}, "ωB97M-V on a cluster against r²SCAN+rVV10": {"on_each_member's_sign": {"agree": 2, "disagree": 0}, "on_each_pair's_order": {"agree": 1, "disagree": 0}, "mean_difference": 0.1, "mean_absolute_difference_as_percent_of_the_mean_size": 13.2, "mean_absolute_difference_in_changes_between_members_as_percent_of_their_mean_size": 0.0}}}, {"quantity": "the reaction energy, in eV", "methods_and_checks": ["Plane-wave PAW DFT on slabs in VASP 6.6.1, with no zero-point terms. A learned potential proposed the structures, r²SCAN+rVV10 converged them, and any other method is a single point on those. Where 17 saddles from the same search were set against experiments, mostly for small molecules on silicon and metals, r²SCAN+rVV10's energy from the gas was off by 0.38 eV on average (70% of their mean size), and too low in 16. Against seven measured activation energies of eliminations from silanes, halodisilanes and germanes in the gas, r²SCAN+rVV10 with zero-point terms was off by 0.18 eV on average (8%), and missed our mark on the changes between like reactions (0.28 eV off, or about 100% of their mean size). On those molecules ωB97M-V (7%) and CCSD(T) (5%) met our marks. The highest step of one atom's removal didn't predict the measured activation energies of eight whole etches of Si and SiO₂, and missed our mark. Three of those, all by halogens or their atoms, had a stage for which no path to a stable product was found, and the other five were off by 0.8 eV on average (about 80%). These checks, and any counts of repeated searches, are from calculations in our DFT code, another code. The quickest 26 of 28 steps that were searched afresh in both codes had the same sort of outcome, though in one a search found only a part of the path. Their r²SCAN+rVV10 barriers and other energies differed by a mean 0.018 eV (under 2%), and by at most 0.05 eV but for two reaction energies (0.13 and 0.28 eV), whose searches probably found different products. The other 2 weren't compared. RPBE has no dispersion term, so can put a state that dispersion binds, as it does a large adsorbed molecule, far too high. The methods' agreement is therefore also counted without it. A value “on a cluster” is a hybrid's on the slab, corrected to the named method on a cluster that is cut from it, and so isn't independent of that hybrid's."], "members": [{"member": "0, (*O)₃TiF, bond to *O (a back bond)", "note": "The bond may stay as a dative one, so this is an addition across it. It's to the lowest product found, which is at another bond or site than the path. The path's own is -0.23 eV in r²SCAN+rVV10.", "r²SCAN+rVV10": -0.49, "HSE06-D3(BJ)": -0.32, "rev-vdW-DF2": -0.4, "RPBE": 0.14}, {"member": "1, (*O)₂TiF₂, bond to *O (a back bond)", "note": "It's to the lowest product found. The path's own is -0.02 eV in r²SCAN+rVV10. The lowest product also has Ti81–O98 formed, and O57–Ti81 parted, which its energy includes.", "r²SCAN+rVV10": -0.07, "HSE06-D3(BJ)": 0.03, "rev-vdW-DF2": -0.02, "RPBE": 0.38}, {"member": "2, (*O)TiF₃, bond to *O (a back bond)", "note": "Its own record lists a doubt. Its path starts after some of the surface's atoms have changed their bonds, whose barrier wasn't calculated. It's to the lowest product found. The path's own is +0.83 eV in r²SCAN+rVV10. ", "r²SCAN+rVV10": 0.7, "HSE06-D3(BJ)": 0.67, "rev-vdW-DF2": 0.51, "RPBE": -0.09}], "agreement": {"margin": 0.03, "all methods but RPBE": {"on_each_member's_sign": {"agree": 2, "disagree": 0, "too_close_to_tell": 1}, "on_each_pair's_order": {"agree": 3, "disagree": 0}}, "all methods": {"on_each_member's_sign": {"agree": 0, "disagree": 3}, "on_each_pair's_order": {"agree": 1, "disagree": 2}}, "HSE06-D3(BJ) against r²SCAN+rVV10": {"on_each_member's_sign": {"agree": 2, "disagree": 0, "too_close_to_tell": 1}, "on_each_pair's_order": {"agree": 3, "disagree": 0}, "mean_difference": 0.08, "mean_absolute_difference_as_percent_of_the_mean_size": 23.8, "mean_absolute_difference_in_changes_between_members_as_percent_of_their_mean_size": 16.8}, "rev-vdW-DF2 against r²SCAN+rVV10": {"on_each_member's_sign": {"agree": 2, "disagree": 0, "too_close_to_tell": 1}, "on_each_pair's_order": {"agree": 3, "disagree": 0}, "mean_difference": -0.0167, "mean_absolute_difference_as_percent_of_the_mean_size": 26.2, "mean_absolute_difference_in_changes_between_members_as_percent_of_their_mean_size": 23.5}, "RPBE against r²SCAN+rVV10": {"on_each_member's_sign": {"agree": 0, "disagree": 3}, "on_each_pair's_order": {"agree": 1, "disagree": 2}, "mean_difference": 0.0967, "mean_absolute_difference_as_percent_of_the_mean_size": 148.4, "mean_absolute_difference_in_changes_between_members_as_percent_of_their_mean_size": 119.3}}}]}